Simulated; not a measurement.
{"formula": "NaSr2TeO6", "space_group": "P2_1/c", "property": "electric field gradients and quadrupole couplings", "method": {"name": "r²SCAN", "program": "dft", "known_error": "In our tests on 74 crystals, none a known magnet or with a U, 83 quadrupole couplings lay typically 10% from the measured ones, but small ones can be far off, and in four salts with nearly degenerate d orbitals Fe's Mössbauer splittings were mostly 1.6 to 3 times too large."}, "notes": ["The gradients are for atoms at rest. Vzz is the tensor's principal value of largest size. A coupling is the size of eQVzz/h, for the isotope's tabulated quadrupole moment Q (Stone, IAEA, INDC(NDS)-0833, 2021). A site's number counts its element's sites in the structure's order.", "Spin–orbit coupling is left out, which can move the gradients at and beside Te. In our tests it moved some heavy elements' by next to nothing, and Bi's in Bi₂Se₃ by over half.", "The gradients are those of the magnetic state, whose order, uneven filling of the orbitals or slight distortion can give a site a gradient or an asymmetry that the structure's symmetry forbids. Where it makes a site's atoms differ, the largest is given. An NQR line leaves out the hyperfine field of that order, which would split it.", "The remaining notes are on the crystal's structure and ground state.", "Without a U, r²SCAN can turn an insulating oxide or halide with moments into a metal.", "r²SCAN can give a metal moments that are too large, or that the real one lacks, and can choose the wrong order."], "caution": "Some of these results are doubtful; see the notes after them.", "values": {"sites": {"Na": {"Vzz_1e21_V_per_m2": -0.4, "asymmetry": 0.96, "Vzz_axis": "at 25° to its shortest bond (to O)", "isotope": "23Na", "quadrupole_coupling_size_MHz": 0.999, "highest_NQR_line_MHz": 0.57}, "Sr": {"Vzz_1e21_V_per_m2": -3.61, "asymmetry": 0.22, "isotope": "87Sr", "quadrupole_coupling_size_MHz": 26.6, "highest_NQR_line_MHz": 4.42}, "Te": {"Vzz_1e21_V_per_m2": -3.54, "asymmetry": 1.0}, "O1": {"Vzz_1e21_V_per_m2": 9.37, "asymmetry": 0.17, "isotope": "17O", "quadrupole_coupling_size_MHz": 5.8, "highest_NQR_line_MHz": 1.73}, "O2": {"Vzz_1e21_V_per_m2": -7.7, "asymmetry": 0.61, "isotope": "17O", "quadrupole_coupling_size_MHz": 4.76, "highest_NQR_line_MHz": 1.35}, "O3": {"Vzz_1e21_V_per_m2": -7.91, "asymmetry": 0.79, "isotope": "17O", "quadrupole_coupling_size_MHz": 4.9, "highest_NQR_line_MHz": 1.34}}}, "structure": {"cell": {"a": 5.763, "b": 5.954, "c": 9.9, "beta": 124.64}, "sites": [["Na", "2a", 0, 0, 0], ["Sr", "4e", 0.2319, 0.0507, 0.7462], ["Te", "2d", 0.5, 0, 0.5], ["O", "4e", 0.1955, 0.1841, 0.4627], ["O", "4e", 0.2708, 0.7368, 0.4519], ["O", "4e", 0.3573, 0.0289, 0.2727]], "relaxed_in": "r²SCAN", "starting_structure": "a calculated one from the Alexandria database"}, "ground_state": {"method": "r²SCAN", "program": "dft", "energy_above_hull_meV_per_atom": 55, "magnetic_order": "ferromagnetic", "kind_of_order_is_decided_in_this_method": false}, "notes_on_the_results": {"notes": ["At Sr, Te, O1, O2 and O3, a coarser mesh of k-points may change the gradient by up to a quarter, or by 0.04 × 10²¹ V/m² where it is small.", "Where the asymmetry is near 1, Vzz's sign and axis say little.", "The remaining notes are on the crystal's structure and ground state.", "The magnetic order is undecided, since the lowest states are too close to rank with confidence."]}, "run_times": {"this_property": ["r²SCAN single point with electric field gradients, 2 runs (20 atoms, spin-polarised): 55 s (672 k-points) and 59 s (336 k-points) on 16 vCPUs."]}}